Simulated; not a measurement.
{"formula": "CoIrSi", "space_group": "Pnma", "property": "band gap", "method": {"name": "HSE06, without phonons or spin–orbit coupling", "program": "dft", "known_error": "In our tests HSE06 closed several narrow gaps, of up to 0.3 eV, and an optical one of 0.75 eV. A zero can also be false where the real crystal has a lower symmetry."}, "notes": ["The remaining notes are on the crystal's structure and ground state.", "r²SCAN puts the magnetic metals Cr, Fe and Co too low in energy beside many of their compounds, so one that has been made can seem unstable, most of all where that element is among its competing phases.", "r²SCAN can give a metal moments that are too large, or that the real one lacks, and can choose the wrong order."], "structure": {"cell": {"a": 5.058, "b": 3.897, "c": 7.431}, "sites": [["Co", "4c", 0.0308, 0.25, 0.2202], ["Ir", "4c", 0.1833, 0.25, 0.5614], ["Si", "4c", 0.1886, 0.25, 0.8916]], "relaxed_in": "r²SCAN", "starting_structure": "a calculated one from the Alexandria database"}, "values": {"band_gap_eV": 0.0}, "ground_state": {"method": "r²SCAN", "program": "dft", "energy_above_hull_meV_per_atom": 33, "band_gap_eV": 0.0, "band_gap_with_spin_orbit_eV": 0.0, "magnetic_order": "ferromagnetic"}, "notes_on_the_results": {"notes": ["Neither spin has a gap at the Fermi level in HSE06."]}, "run_times": {"this_property": ["HSE06 single point with band energies (12 atoms, 108 k-points, bands at 13 k-points, spin-polarised): 1.8 min on 16 vCPUs (AMD EPYC).", "HSE06 single point (12 atoms, 108 k-points, spin-polarised): 74 s on 16 vCPUs (AMD EPYC).", "Together these used 49 vCPU-minutes."]}}